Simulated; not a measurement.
{"formula": "La3YSb2", "space_group": "Immm", "property": "plasma frequency and Fermi velocity", "method": {"name": "r²SCAN+rVV10", "program": "The DFT code and BoltzTraP2 26.3.1", "known_error": "In our tests on 28 metals, its plasma frequencies missed the measured ones by 13% in the median and were mostly too high, most of all in the magnets Fe and FeSn, at 1.7 and 2.6 times the measured."}, "notes": ["BoltzTraP2 interpolated the bands from 484 irreducible k-points. The sums over the Fermi surface are at 300 K, without spin–orbit coupling. The plasma frequency is Drude's, unscreened. All electrons are taken to have one mean free path λ, which isn't calculated. Correlations that make electrons heavier are left out.", "These are the figures of the magnetic order that is given, and can change much with that order."], "caution": "The crystal's structure or ground state is in some doubt; see the notes after the results.", "values": {"plasma_frequency_eV": 2.63, "rms_fermi_velocity_1e5_m_per_s": 3.27, "resistivity_times_mean_free_path_1e-16_ohm_m2": 25.5, "lowest_plasma_frequency_eV": 1.91, "highest_plasma_frequency_eV": 3.11, "resistivity_times_mean_free_path_along_best_axis_1e-16_ohm_m2": 18.7, "resistivity_times_mean_free_path_along_worst_axis_1e-16_ohm_m2": 42.7, "spin_polarisation_of_current_percent": 48}, "structure": {"cell": {"a": 4.528, "b": 4.723, "c": 17.898}, "sites": [["La", "2a", 0, 0, 0], ["La", "4j", 0.5, 0, 0.1797], ["Y", "2c", 0.5, 0.5, 0], ["Sb", "4j", 0.5, 0, 0.367]], "relaxed_in": "r²SCAN+rVV10", "starting_structure": "a calculated one from the Alexandria database"}, "ground_state": {"method": "r²SCAN+rVV10", "program": "dft", "energy_above_hull_meV_per_atom": 29, "magnetic_order": "ferromagnetic"}, "notes_on_the_results": {"notes": ["The plasma frequency is 3.11 eV along a, 2.73 along b and 1.91 along c, with a root mean square of 2.63.", "The resistivity times λ is 18.7 × 10⁻¹⁶ Ω m² along a, 24.4 along b and 42.7 along c, with a harmonic mean of 25.5.", "The mean plasma frequency is 2.26 eV for the majority spin and 1.35 eV for the minority spin, which add in squares. In these sums the two spins have 0.42 and 0.37 states per eV and atom, with root-mean-square velocities of 3.86 and 2.45 × 10⁵ m/s. With one relaxation time, the current's spin polarisation is 48%, in favour of the majority spin.", "The remaining notes are on the crystal's structure and ground state.", "DFT often gives a metal weak moments that the real one lacks, so this one's may not be real."]}, "run_times": {"this_property": ["r²SCAN+rVV10 single point with band energies, 5 runs (6 atoms, 512 k-points, spin-polarised): from 24 s (bands at 73 k-points) to 46 s (bands at 320 k-points) on 16 vCPUs (AMD EPYC), summing to 2.7 min.", "BoltzTraP2, band interpolation and Boltzmann transport, 3 runs (6 atoms, 11 bands): from 5 s (73 irreducible k-points) to 6 s (484 irreducible k-points) on 4 vCPUs (AMD EPYC), summing to 16 s.", "Together these used 45 vCPU-minutes."]}}